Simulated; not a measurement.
{"formula": "Sr7Zr(BO3)6", "space_group": "R-3", "property": "point defect", "of": {"defect": "Dy on Sr's site", "site": ["Sr", "3a", 0, 0, 0]}, "method": {"name": "r²SCAN supercell at one k-point, searched from several starting structures in PBEsol, corrected for its size, and set against HSE06's band edges, with the 4f electrons of Dy held in the core, as many as Dy³⁺ has", "program": "VASP 6.6.1, with our DFT code for the band edges and the permittivity, and pydefect 0.10.1 for the correction", "known_error": "This sort of defect wasn't checked systematically, but donors' levels deeper than 0.1 eV were 0.4 eV from measured ones on average, and anion vacancies' 0.6 eV; any level at which the 4f shell of Dy gains or loses an electron is missing, and so is any charge that needs one; formation energies were 0.5 eV off for Schottky and Frenkel pairs, nearly all in halides, and a like calculation of neutral oxygen vacancies was 0.8 eV off."}, "notes": ["The 4f electrons of Dy are held in the core, so any band edge, level or trapping that they would bring is left out.", "The remaining notes are on the crystal's structure and ground state.", "The gap in r²SCAN is typically 20 to 30% too narrow, by our tests."], "caution": "Some of these results are doubtful; see the notes after them.", "values": {"host_band_gap_eV": 5.86, "stable_charges": [1, 0], "further_charges_may_be_stable": true, "transition_levels": [{"charges": "+1/0", "above_valence_band_eV": 4.43, "below_conduction_band_eV": 1.43, "kind": "electron localised at the defect"}], "formation_energy_with_fermi_level_at_valence_band_top_eV": {"+1": -3.66, "0": 0.77, "-1": 7.48}, "formation_energy_with_fermi_level_in_mid_gap_eV": -0.73, "growth_for_these_energies": {"favours_the_defect": "most", "chemical_potentials_from_elements_at_0_K_eV": {"Dy": -3.61, "Sr": -2.42}, "in_equilibrium_with": ["solid Sr₃(BO₃)₂ from the Materials Project", "solid ZrB₂ from the Materials Project", "solid DyBO₃ (structure by analogy)", "solid Sr₂Zr₇O₁₆ from the Materials Project"]}, "unpaired_electrons_outside_4f_shells": {"+1": 0, "0": 1}, "capture_of_a_carrier": {"charge_before": 0, "captures": "hole", "zero_phonon_line_eV": 4.43, "relaxation_energy_eV": 1.24, "mean_phonon_energy_meV": 78, "huang_rhys_factor": 16.0, "classical_barrier_to_nonradiative_capture_eV": 2.05, "emission_peak_if_radiative_eV": 3.19, "emission_width_at_300_K_eV": 0.77}}, "structure": {"cell": {"a": 12.511, "c": 9.448}, "sites": [["Sr", "3a", 0, 0, 0], ["Sr", "18f", 0.0415, 0.4618, 0.3177], ["Zr", "3b", 0, 0, 0.5], ["B", "18f", 0.055, 0.1997, 0.2426], ["O", "18f", 0.0093, 0.7441, 0.7973], ["O", "18f", 0.0423, 0.1575, 0.3837], ["O", "18f", 0.0501, 0.8678, 0.1564]], "relaxed_in": "r²SCAN", "starting_structure": "a calculated one from the Materials Cloud three-dimensional crystals database, as copied in the data set Massive Atomic Diversity"}, "ground_state": {"method": "r²SCAN", "program": "our DFT code", "energy_above_hull_meV_per_atom": 0, "magnetic_order": "none"}, "notes_on_the_results": {"notes": ["Charges from +1 to −1 were calculated, in a supercell of 64 atoms whose images lie 9.6 Å apart. There, at one mean-value k-point, away from Γ, VASP relaxed ten defect structures with PBEsol, and then, with r²SCAN, the best at each charge that the defect held. A relaxation stops, often at its first step in the second functional, once it is predicted to gain under 4 meV more in the first or 8 meV in the second, and that gain is counted. One that runs out of steps may have up to 50 meV left. The size correction (after Kumagai and Oba) uses a static permittivity of 10.5 to 11.0 by axis. Of two sites it is on the one that is lowest at a charge of +1, by 0.46 eV in PBEsol. Its other charges were started only there, and on another site its levels may differ.", "Aligned by the mean electrostatic potential, HSE06's valence-band top lies 0.83 eV below r²SCAN's, and its conduction-band bottom 0.36 eV above r²SCAN's, whose gap is 4.67 eV with the supercell's settings. Unless it is said below, a deep level stays put while those edges move, so its depth changes by that edge's shift.", "At the level (+1/0) the electron is localised on a single Zr (one with 6 O neighbours). Its energy is taken from the orbital that it fills, in the distorted cell with that orbital empty, since r²SCAN would spread it out, and moves with the conduction-band bottom from r²SCAN to HSE06. It isn't known whether the defect can turn negative, since no starting structure put a second electron into the first one's distortion.", "At a charge of +1, it has 6 O at 2.30 Å, where Sr had 6 O at 2.52 Å. At a charge of 0 the defect has the localised electron. 86% of its orbital is on one Zr. The Zr's 6 bonds to O, of 2.09 Å, lengthen by 0.10 Å.", "At a charge of 0 the defect can capture a hole from the valence-band top, which frees 4.43 eV. The atoms then move, by 2.7 amu^½ Å in mass-weighted distance, and give 1.24 eV to phonons, so the emission peaks at 3.19 eV. Of that relaxation, 0.41 eV is the correction for the cell's size, mostly for the ions' polarisation beyond it. The motion and its forces are only those within the cell. By the forces that set off that motion, the phonons' mean energy is 78 meV, and so the Huang–Rhys factor is 16. That makes the band 0.73 eV wide at half its height in the cold, and 0.77 eV at 300 K. The two states' parabolas cross 2.0 eV up, which is the classical barrier to capture without light. Any error in HSE06's gap passes into these energies. Stiff modes rule the phonons' mean energy, so the Huang–Rhys factor is a lower bound. This isn't the light of a transition within Dy's own d or f shells, which wasn't calculated. The hole is taken from its band's edge, though by this method it first traps itself in this crystal, by 1.04 eV, which would lower the zero-phonon line by as much. In our tests in GaN, this method's emission peaks were 0.15 to 0.9 eV too low.", "By this method an electron also traps itself in the perfect crystal, by 1.13 eV, so no more than the rest of its depth binds it to the defect.", "O₂ is taken as no richer than at 1000 K and 1 bar, and all else is at 0 K. With the Fermi level less than 3.66 eV above the valence-band top its energy is below zero, so it would form until it had pushed the Fermi level back.", "Only the nearest neighbours are listed, so longer bonds may be left out. HSE06 often makes so wide a gap too narrow, by a few tenths of an eV or, in the widest, by over 2 eV, so levels may lie further from one edge or both than is given, and one just inside the true gap may be missed. The edges' error also passes into the formation energies of charged states, and of those with a shallow or localised carrier."]}, "run_times": {"this_property": ["Our DFT code, r²SCAN single point (32 atoms, 3×3×3 k-mesh): 14 s on 4 vCPUs (AMD EPYC).", "Our DFT code, HSE06 single point with band energies (32 atoms, 3×3×3 k-mesh, bands at 1 k-point): 97 s on 16 vCPUs (AMD EPYC).", "Our DFT code, r²SCAN single point with band energies (32 atoms, 54 k-points, bands at 4 k-points): 9 s on 16 vCPUs (AMD EPYC).", "Our DFT code, r²SCAN DFPT Γ-point phonons, permittivity and Born charges with their ground state (32 atoms, 3×3×3 k-mesh, further k-points of its own for the field's response): 60 s on 16 vCPUs (AMD EPYC).", "pydefect, finite-size charge corrections, 13 runs: 2 to 3 s each on 4 vCPUs, summing to 27 s.", "Its runs, timed or not, include those on the perfect crystal, and any on an element, but not those behind its hull of competing phases."]}}